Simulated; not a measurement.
{"material": "amorphous Sc₀.₆Nd₀.₄O₁.₅ on 4H-SiC", "family": "amorphous insulators on GaN and silicon carbide", "design": {"channel": "4H-SiC", "host": "Sc", "guest": "Nd", "share": 0.4, "nitrogen": 0}, "what": "one cell of amorphous Sc₀.₆Nd₀.₄O₁.₅", "formula": "Nd16Sc24O60", "method": "Quenched from the melt with the learned potential PET-MAD, which also gave the vibrations, and relaxed with its cell in r²SCAN (our DFT code). The gap with vibrations is from one snapshot, so its difference from the gap at rest is noisy. A gap is at Γ. It passes over one filled level for every 20 anions, and up to as many empty ones that are spread over fewer than ten atoms. The optical permittivity is from r²SCAN in VASP.", "check_against_measurements": {"summary": "Barriers for holes were compared with 18 photoemission values from three groups, mostly of simple oxides on GaN. A change of insulator within one group's values was 0.63 eV off, against 1.03 eV for predicting no change, but among the metal oxides alone it was hardly better than predicting no change. Barriers for electrons failed the same check (1.6 eV off, no better than no change), and oxynitrides, the interface's own dipole and the other properties are unchecked.", "properties": {"barrier for holes": {"bar": "missed, with an error in a change of 0.63 eV, where 0.5 was allowed and predicting no change gives 1.03", "least_change_taken_as_resolved": "0.65 eV"}}, "failed": {"barrier for electrons": "an error in a change of 1.63 eV, against a bar of 0.50 and 1.60 for predicting no change"}}, "known_limit": "Against 12 measured cases on GaN and SiC, ten of this method's conduction edges were within about 0.8 eV, as often high as low. MgO's was about 3 eV too low, and that of an oxide of Al and Ti 1.5 eV too high. So a change in the barrier for electrons between insulators was no better than predicting none. Where our DFT code holds a lanthanide's 4f shell in the core, it uses pslibrary's PAW files with an added f projector. That projector was set by agreement with VASP, so a repeat in VASP isn't wholly independent.", "caveats": ["The learned potential treated Nd as La. DFT has Nd with its 4f shell in the core, so the edges leave out any 4f levels.", "By our own rule, a cell is partly crystallised if its cations' strongest Bragg peak is over half a perfect crystal's. Glassy ones have 0.15 to 0.4 of it, and some lie between.", "The hybrid's gaps of these glasses can miss those of real films by about 2 eV either way. Silica's is 9.9 eV against a measured 8.9 (Afanas'ev and Stesmans, 2000), and MgO's barriers on GaN are 2.3 eV for holes and 0.1 for electrons, against a measured 1.2 and 2.8 (Supardan and colleagues, 2019)."], "quench_ps": 13.8, "partly_crystallised": false, "density_g_cm3": 4.913, "optical_permittivity_zz": 4.064, "gap_ev": {"r2scan": 4.166, "hse06": 5.152, "dielectric_dependent_pbe0": 5.859, "dielectric_dependent_pbe0_with_vibrations": 5.415}, "cations": {"Nd": {"anions_around": 6.438, "median_bond_angstrom": 2.416}, "Sc": {"anions_around": 5.5, "median_bond_angstrom": 2.1}}, "largest_force_left_ev_angstrom": 0.063, "structure_from_learned_potential": {"lattice_angstrom": [[11.462, 0.0, 0.0], [0.0, 11.462, 0.0], [0.0, 0.0, 11.462]], "sites_fractional": [["Sc", 0.5126, 0.3745, 0.7824], ["Sc", 0.5061, 0.389, 0.0747], ["O", 0.9815, 0.6791, 0.1452], ["Nd", 0.7038, 0.8968, 0.6014], ["Nd", 0.3896, 0.3714, 0.4915], ["O", 0.7643, 0.1695, 0.2216], ["Sc", 0.0893, 0.0453, 0.622], ["Nd", 0.0417, 0.619, 0.9528], ["O", 0.6843, 0.3916, 0.0963], ["O", 0.9186, 0.688, 0.7858], ["Sc", 0.9494, 0.6568, 0.6012], ["O", 0.7996, 0.742, 0.0184], ["Sc", 0.1687, 0.9647, 0.8979], ["Nd", 0.2252, 0.7378, 0.4931], ["O", 0.5924, 0.9829, 0.2436], ["O", 0.6277, 0.7198, 0.5413], ["O", 0.4363, 0.4342, 0.9225], ["Sc", 0.7425, 0.0333, 0.3303], ["O", 0.2384, 0.7189, 0.2823], ["O", 0.7753, 0.8835, 0.7958], ["Nd", 0.3533, 0.9361, 0.6556], ["Sc", 0.5908, 0.1523, 0.5754], ["Sc", 0.713, 0.4089, 0.5894], ["O", 0.1569, 0.1388, 0.8875], ["O", 0.1753, 0.3887, 0.8619], ["O", 0.4038, 0.5664, 0.0883], ["O", 0.1443, 0.5079, 0.1142], ["O", 0.1326, 0.8993, 0.736], ["Sc", 0.1758, 0.373, 0.23], ["O", 0.2612, 0.2759, 0.3505], ["Sc", 0.2812, 0.4666, 0.9983], ["O", 0.1123, 0.9406, 0.4882], ["Nd", 0.0491, 0.268, 0.9979], ["O", 0.4222, 0.8123, 0.1404], ["Nd", 0.7954, 0.3729, 0.853], ["Sc", 0.7133, 0.6113, 0.4179], ["Sc", 0.9613, 0.8788, 0.4161], ["Sc", 0.2382, 0.2421, 0.7614], ["O", 0.3717, 0.8862, 0.4478], ["Nd", 0.6324, 0.8445, 0.1161], ["O", 0.834, 0.5467, 0.5442], ["O", 0.924, 0.4634, 0.981], ["Sc", 0.7397, 0.7289, 0.8623], ["Sc", 0.8601, 0.1639, 0.5866], ["Nd", 0.3823, 0.7421, 0.9452], ["Sc", 0.4689, 0.0038, 0.3625], ["O", 0.6479, 0.6717, 0.2521], ["O", 0.1108, 0.4772, 0.3571], ["O", 0.732, 0.2466, 0.4898], ["O", 0.4763, 0.3972, 0.2615], ["O", 0.9801, 0.941, 0.9208], ["O", 0.1826, 0.8524, 0.0395], ["O", 0.832, 0.8908, 0.274], ["O", 0.3037, 0.3246, 0.1095], ["O", 0.3232, 0.0482, 0.248], ["O", 0.859, 0.1979, 0.9509], ["O", 0.4013, 0.232, 0.7945], ["Sc", 0.0909, 0.625, 0.2668], ["Nd", 0.667, 0.33, 0.312], ["O", 0.0218, 0.707, 0.4204], ["O", 0.5228, 0.0227, 0.6886], ["Sc", 0.2604, 0.8771, 0.1953], ["O", 0.6838, 0.0336, 0.98], ["O", 0.2147, 0.365, 0.6251], ["O", 0.664, 0.4814, 0.7457], ["O", 0.5226, 0.2098, 0.1066], ["Sc", 0.483, 0.6252, 0.5941], ["Sc", 0.9566, 0.8676, 0.7605], ["O", 0.2344, 0.6098, 0.886], ["O", 0.4802, 0.1846, 0.4012], ["O", 0.3636, 0.729, 0.6648], ["O", 0.072, 0.2392, 0.194], ["O", 0.7985, 0.4877, 0.3156], ["O", 0.244, 0.1118, 0.6415], ["O", 0.0306, 0.1902, 0.5213], ["O", 0.9393, 0.0491, 0.7133], ["O", 0.3469, 0.9417, 0.871], ["O", 0.6241, 0.2701, 0.8932], ["Nd", 0.137, 0.1087, 0.3457], ["Sc", 0.2398, 0.5146, 0.73], ["O", 0.1096, 0.585, 0.6289], ["O", 0.6189, 0.0113, 0.4653], ["O", 0.6034, 0.4904, 0.4685], ["O", 0.3732, 0.5885, 0.4614], ["Nd", 0.4407, 0.6284, 0.2658], ["O", 0.7268, 0.1172, 0.6978], ["Nd", 0.4981, 0.0918, 0.8907], ["Nd", 0.7986, 0.5605, 0.1377], ["Sc", 0.3946, 0.2213, 0.2343], ["Nd", 0.9577, 0.88, 0.1122], ["O", 0.5496, 0.3134, 0.6154], ["O", 0.9027, 0.8225, 0.5861], ["O", 0.871, 0.3352, 0.6619], ["O", 0.4076, 0.4893, 0.6815], ["Nd", 0.0375, 0.3954, 0.5291], ["O", 0.0865, 0.9303, 0.2576], ["O", 0.5806, 0.7599, 0.9193], ["Sc", 0.7001, 0.1936, 0.0603], ["Sc", 0.8096, 0.0572, 0.8474], ["O", 0.8575, 0.0203, 0.469]]}, "structure_after_r2scan": {"lattice_angstrom": [[11.43, -0.094, 0.253], [-0.094, 11.285, 0.109], [0.253, 0.109, 11.397]], "sites_fractional": [["Sc", 0.5186, 0.3805, 0.7886], ["Sc", 0.5011, 0.3942, 0.0843], ["O", 0.9819, 0.6687, 0.1305], ["Nd", 0.7146, 0.9041, 0.5996], ["Nd", 0.4024, 0.3766, 0.4951], ["O", 0.7656, 0.1748, 0.2179], ["Sc", 0.0941, 0.0434, 0.6229], ["Nd", 0.0435, 0.5993, 0.943], ["O", 0.6806, 0.3967, 0.0949], ["O", 0.9196, 0.678, 0.7872], ["Sc", 0.9458, 0.6528, 0.5962], ["O", 0.7897, 0.7403, 0.0157], ["Sc", 0.1676, 0.9696, 0.8978], ["Nd", 0.2173, 0.7344, 0.4845], ["O", 0.598, 0.9793, 0.2421], ["O", 0.6279, 0.7332, 0.5363], ["O", 0.4463, 0.4484, 0.9291], ["Sc", 0.7483, 0.0292, 0.3214], ["O", 0.2318, 0.7184, 0.2784], ["O", 0.7718, 0.8747, 0.7937], ["Nd", 0.3452, 0.9271, 0.6578], ["Sc", 0.5937, 0.1549, 0.5651], ["Sc", 0.7161, 0.4165, 0.5862], ["O", 0.1464, 0.1427, 0.9003], ["O", 0.164, 0.3918, 0.8723], ["O", 0.382, 0.5737, 0.0932], ["O", 0.132, 0.4886, 0.1077], ["O", 0.1324, 0.8959, 0.7398], ["Sc", 0.1785, 0.3713, 0.2346], ["O", 0.2596, 0.28, 0.365], ["Sc", 0.2812, 0.4624, 0.9953], ["O", 0.1216, 0.9376, 0.4874], ["Nd", 0.0372, 0.2754, 0.0101], ["O", 0.4194, 0.8192, 0.1404], ["Nd", 0.8001, 0.3624, 0.8449], ["Sc", 0.7095, 0.6209, 0.4086], ["Sc", 0.9654, 0.8798, 0.41], ["Sc", 0.2398, 0.2464, 0.7747], ["O", 0.3804, 0.8723, 0.4553], ["Nd", 0.6267, 0.8434, 0.1055], ["O", 0.8234, 0.5571, 0.5349], ["O", 0.9137, 0.4522, 0.9779], ["Sc", 0.7321, 0.7162, 0.8595], ["Sc", 0.8635, 0.1668, 0.5835], ["Nd", 0.3755, 0.7453, 0.956], ["Sc", 0.4761, 0.9972, 0.366], ["O", 0.6381, 0.673, 0.2419], ["O", 0.1065, 0.4772, 0.3586], ["O", 0.7373, 0.2543, 0.4875], ["O", 0.4758, 0.4099, 0.2729], ["O", 0.9686, 0.9406, 0.9209], ["O", 0.1789, 0.8575, 0.0414], ["O", 0.8373, 0.8818, 0.2741], ["O", 0.3159, 0.3274, 0.1187], ["O", 0.3231, 0.0475, 0.2639], ["O", 0.8589, 0.1931, 0.9505], ["O", 0.4, 0.2379, 0.8138], ["Sc", 0.082, 0.6212, 0.2642], ["Nd", 0.6661, 0.3314, 0.3073], ["O", 0.0175, 0.7056, 0.4145], ["O", 0.5208, 0.0144, 0.6729], ["Sc", 0.2562, 0.882, 0.1965], ["O", 0.676, 0.0273, 0.98], ["O", 0.2323, 0.3734, 0.633], ["O", 0.6757, 0.4833, 0.7504], ["O", 0.5291, 0.2174, 0.1317], ["Sc", 0.4797, 0.6363, 0.5796], ["Sc", 0.9558, 0.8581, 0.7612], ["O", 0.2389, 0.6126, 0.8843], ["O", 0.4872, 0.1889, 0.4077], ["O", 0.336, 0.7146, 0.661], ["O", 0.0758, 0.2351, 0.2013], ["O", 0.7919, 0.4935, 0.3109], ["O", 0.2474, 0.1085, 0.6581], ["O", 0.0404, 0.1869, 0.5215], ["O", 0.9376, 0.0443, 0.708], ["O", 0.3485, 0.9431, 0.8673], ["O", 0.6245, 0.2661, 0.8956], ["Nd", 0.1365, 0.1094, 0.3481], ["Sc", 0.2561, 0.5437, 0.7186], ["O", 0.1103, 0.5875, 0.6215], ["O", 0.6264, 0.0127, 0.4589], ["O", 0.596, 0.4992, 0.4731], ["O", 0.3651, 0.5862, 0.4577], ["Nd", 0.4345, 0.6313, 0.2647], ["O", 0.7248, 0.1154, 0.7004], ["Nd", 0.5151, 0.084, 0.8595], ["Nd", 0.7927, 0.5607, 0.1292], ["Sc", 0.3947, 0.222, 0.249], ["Nd", 0.9618, 0.8669, 0.1098], ["O", 0.5523, 0.3125, 0.6216], ["O", 0.9071, 0.8223, 0.5869], ["O", 0.882, 0.3398, 0.6543], ["O", 0.4245, 0.4994, 0.6816], ["Nd", 0.0643, 0.3908, 0.5378], ["O", 0.0818, 0.9324, 0.2574], ["O", 0.5722, 0.7549, 0.9178], ["Sc", 0.692, 0.1905, 0.0602], ["Sc", 0.8179, 0.048, 0.8531], ["O", 0.8613, 0.0222, 0.464]]}, "run_times": ["r²SCAN and HSE06 on the channel's crystal in our DFT code (8 atoms): 8 s on 16 vCPUs (Intel Xeon).", "melt, quench and vibrations of the glass with PET-MAD, 6 runs (100 atoms): 1,866 to 2,410 s each on 4 vCPUs (AMD EPYC).", "r²SCAN relaxation of the glass in our DFT code, 6 runs (100 atoms): 158 to 537 s each on 16 vCPUs (AMD EPYC).", "levels of the glass in our DFT code, once with HSE06 and twice with dielectric-dependent PBE0, 6 runs (100 atoms): 248 to 1,832 s each on 16 vCPUs (AMD EPYC, Intel Xeon).", "melt and quench of the insulator on the channel with PET-MAD, 10 runs (275 atoms): 833 to 2,153 s each on 16 vCPUs (AMD EPYC, Intel Xeon).", "r²SCAN relaxation of the stack in our DFT code, 10 runs (371 atoms): 246 to 1,046 s each on 16 vCPUs (AMD EPYC, Intel Xeon)."]}